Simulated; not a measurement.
{"formula": "Mn2Fe3Sn(PO4)6", "space_group": "P1", "property": "magnetic ground state among collinear orders", "method": {"name": "r²SCAN+U (U = 1.7 eV on Mn and 2.5 eV on Fe)", "program": "dft", "known_error": "On oxides and halides with a U in our tests, it told rightly whether a magnet has a net moment or is an antiferromagnet in 158 of 184, missed measured ordered moments by 0.3 μB on average, and gave an order to 10 of 11 that really have none. Its competing phases and elements may have used any of our builds. Put on one zero, their energies agreed within 0.13 meV per atom in nine of ten, but about one magnetic run in fifty ended in another state."}, "notes": ["The moments are spins alone, and a site's is that within a sphere whose radius is about 0.4 of its atom's shortest bond.", "A label such as Mn2 counts that element's sites, in the structure's order.", "The values with spin–orbit coupling rest on a further run, with no atom moved and the spins started along c. All the others leave it out.", "The polarisation is averaged over about 0.1 eV.", "With a U, an order of the d orbitals can distort a crystal far more than it really does."], "caution": "Some of these results are doubtful; see the notes after them.", "structure": {"cell": {"a": 8.472, "b": 8.48, "c": 8.607, "alpha": 119.28, "beta": 90.91, "gamma": 119.09}, "sites": [["Mn", "1a", 0, 0, 0], ["Mn", "1a", 0.4939, 0.008, 0.5074], ["Fe", "1a", 0.143, 0.7032, 0.8492], ["Fe", "1a", 0.3567, 0.2958, 0.6493], ["Fe", "1a", 0.8553, 0.2967, 0.1513], ["Sn", "1a", 0.6412, 0.7133, 0.3555], ["P", "1a", 0.0439, 0.8, 0.2476], ["P", "1a", 0.2462, 0.5039, 0.4586], ["P", "1a", 0.4462, 0.2045, 0.9578], ["P", "1a", 0.5502, 0.7935, 0.0381], ["P", "1a", 0.7505, 0.4947, 0.5457], ["P", "1a", 0.9613, 0.2042, 0.7541], ["O", "1a", 0.0021, 0.4262, 0.8216], ["O", "1a", 0.0537, 0.8338, 0.0841], ["O", "1a", 0.0892, 0.3247, 0.2634], ["O", "1a", 0.1122, 0.1729, 0.6837], ["O", "1a", 0.1832, 0.6241, 0.6113], ["O", "1a", 0.2386, 0.9728, 0.4058], ["O", "1a", 0.2466, 0.029, 0.9428], ["O", "1a", 0.3188, 0.3964, 0.5061], ["O", "1a", 0.3941, 0.8183, 0.9922], ["O", "1a", 0.4078, 0.6864, 0.4406], ["O", "1a", 0.4338, 0.1694, 0.7642], ["O", "1a", 0.477, 0.4215, 0.1099], ["O", "1a", 0.5133, 0.5741, 0.8912], ["O", "1a", 0.5634, 0.8361, 0.2379], ["O", "1a", 0.588, 0.3177, 0.5623], ["O", "1a", 0.6056, 0.1869, 0.01], ["O", "1a", 0.6841, 0.6144, 0.5067], ["O", "1a", 0.751, 0.97, 0.0557], ["O", "1a", 0.76, 0.0307, 0.5964], ["O", "1a", 0.8128, 0.3796, 0.3886], ["O", "1a", 0.8899, 0.8335, 0.313], ["O", "1a", 0.9096, 0.6749, 0.7393], ["O", "1a", 0.9479, 0.167, 0.9158], ["O", "1a", 0.994, 0.5745, 0.1804]], "relaxed_in": "r²SCAN+U (U = 1.7 eV on Mn and 2.5 eV on Fe)", "starting_structure": "a calculated one from the Materials Project"}, "values": {"magnetic_order": "ferrimagnetic", "kind_of_order_is_decided_in_this_method": false, "net_moment_μB_per_formula_unit": 14.0, "magnetisation_T": 0.37, "site_moments_μB": {"Mn2": 4.21, "Mn1": 3.83, "Fe2": -3.99, "Fe1": 3.99, "Fe3": 3.98, "O9": 0.07, "O5": 0.09, "O1": 0.07, "O22": 0.09, "O4": -0.08, "O13": -0.08, "O8": -0.08, "O20": 0.09, "O24": 0.07, "O16": 0.07, "O15": -0.03, "O3": 0.08}, "spin_polarisation_at_fermi_level_percent": 100, "whole_band_gap_of_the_insulating_spin_eV": 2.78, "with_spin_orbit": {"sizes_of_spin_moments_μB": {"Mn": {"from": 3.83, "to": 4.21}, "Fe": 3.99}, "net_spin_moment_μB_per_formula_unit": 14.0}, "without_it_on_the_same_k_points": {"sizes_of_spin_moments_μB": {"Mn": {"from": 3.84, "to": 4.21}, "Fe": 3.99}, "net_spin_moment_μB_per_formula_unit": 14.0}, "list_of_orders": [{"order": "the ground state's order (spins opposed in all of the Fe–Mn pairs at 2.97 Å, none at 3.05 Å, all of the Fe–Fe pairs at 4.33 Å and 1/3 of the Fe–Mn pairs at 4.99 Å)", "energy_meV_per_magnetic_atom": -8.8}, {"order": "spins opposed in none of the Fe–Mn pairs at 2.97 Å, none at 3.05 Å, all of the Fe–Fe pairs at 4.33 Å and all of the Fe–Mn pairs at 4.99 Å", "energy_meV_per_magnetic_atom": -3.0}, {"order": "spins opposed in all of the Fe–Mn pairs at 2.97 Å, none at 3.05 Å, all of the Fe–Fe pairs at 4.33 Å and 5/9 of the Fe–Mn pairs at 4.99 Å", "energy_meV_per_magnetic_atom": -1.9}, {"order": "parallel spins", "energy_meV_per_magnetic_atom": 0}, {"order": "Fe opposed to Mn (spins opposed in all of the Fe–Mn pairs at 2.97 Å, all at 3.05 Å, none of the Fe–Fe pairs at 4.33 Å and all of the Fe–Mn pairs at 4.99 Å)", "energy_meV_per_magnetic_atom": 14.1}]}, "ground_state": {"method": "r²SCAN+U", "program": "dft", "energy_above_hull_meV_per_atom": 30}, "notes_on_the_results": {"notes": ["By their coarse meshes of k-points, the list's energies can be several meV off.", "The crystal's relaxation began in space group R3 with 36 atoms in the primitive cell, and didn't keep that symmetry.", "The magnetic order is undecided, since the lowest states are too close to rank with confidence. One of them has a net moment of 4.2 μB per formula unit, and the values are for another. Spins are opposed in all of the Fe2–Mn2 pairs at 2.95 Å and in none of the Fe1–Mn1 pairs at 3.05 Å.", "This is the lowest state found from 44 collinear starts. The list's distances and energies, per Mn or Fe atom, are from rougher runs with fewer k-points, on the structure to which parallel spins first relaxed. With the two compared states relaxed and with the full k-points, this state lies 9.8 meV per Mn or Fe atom below parallel spins. The list leaves out further states, from −1.2 up.", "Parallel spins gain 12.3 meV per Mn or Fe atom on leaving the crystal's symmetry, under which the electrons share a degenerate level's orbitals equally. That comes from filling some of those orbitals rather than others, together with the distortion, and mostly from the filling if the atoms hardly move. The comparison of the orders allows for it.", "The electrons with a U may settle in several states, and this is the lowest that a search found in this cell. The orbitals with a U have less symmetry than the starting structure, and the atoms were free to follow.", "The ground state's Fermi level lies about 0.2 eV below a gap of about 2.2 eV, with 1 hole between them for every 36 atoms. A functional without exact exchange, or a high symmetry, can spread out a carrier that the real crystal traps. It is a half-metal, with its gap in the minority spin.", "The crystal comes out as a metal with its U, which suits insulators: a U favours moments, and an order of charges or orbitals that would open a gap can be missed."]}}